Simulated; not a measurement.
{"formula": "CuMnSbO6", "space_group": "P4_2nm", "property": "altermagnetism and spin splitting", "method": {"name": "r²SCAN+U (U = 3 eV on Cu and 1.7 eV on Mn)", "program": "dft", "known_error": "Its classing of a given order agreed with a second analysis for all 137 antiferromagnets in our tests, so it is as sure as the calculated order and structure."}, "notes": ["The values leave out spin–orbit coupling.", "The remaining notes are on the crystal's structure and ground state.", "In our tests on ten oxides and oxychlorides of divalent Cu, the gap in r²SCAN with a U missed measured ones by 0.4 eV on average, and was from 1.0 too narrow to 0.4 too wide.", "r²SCAN+U can choose the wrong magnetic order, or give one to a crystal that really has none.", "Where Cu is beyond divalent, the gap and the moments can be false: r²SCAN with a U gave both to LaCuO₃, whose films are paramagnetic metals (Wang et al., arXiv:2504.07369, 2025)."], "caution": "The crystal's structure or ground state is in some doubt; see the notes after the results.", "values": {"is_altermagnet": false, "largest_spin_moment_within_a_sphere_μB": 2.59, "best_other_order_less_best_altermagnet_meV_per_magnetic_atom": -19}, "structure": {"cell": {"a": 4.518, "c": 8.989}, "sites": [["Cu", "2a", 0, 0, 0], ["Mn", "2a", 0, 0, 0.332], ["Sb", "2a", 0, 0, 0.6674], ["O", "4c", 0.1894, 0.1894, 0.1717], ["O", "4c", 0.1918, 0.1918, 0.495], ["O", "4c", 0.2014, 0.2014, 0.8332]], "relaxed_in": "r²SCAN+U (U = 3 eV on Cu and 1.7 eV on Mn)", "starting_structure": "a calculated one from the Alexandria database"}, "ground_state": {"method": "r²SCAN+U", "program": "dft", "energy_above_hull_meV_per_atom": 61, "magnetic_order": "antiferromagnetic"}, "notes_on_the_results": {"notes": ["In the calculated order, spins are opposed in all of the Cu–Mn pairs at 2.98 Å and in half at 3.53 Å. The real crystal's pattern can be another.", "It isn't an altermagnet, since a translation takes one spin's atoms to the other's, which makes the two spins' bands the same at every k-point. Of the orders that were searched, the best altermagnet lies 19 meV per Cu or Mn atom higher. That compares the best order of each sort on the structure and k-points of the search's rougher runs, and so leaves out what each gains by relaxing.", "The remaining notes are on the crystal's structure and ground state.", "In its magnetic order, a distortion shifts atoms by up to 0.02 Å, which is averaged out in the structure that is given."]}}